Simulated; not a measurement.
{"formula": "CuPO3F·2H2O", "space_group": "P2_1/c", "property": "orbital make-up of the electronic states", "method": {"name": "r²SCAN+U+rVV10 (U = 3 eV on Cu), with Löwdin's projections of the states", "program": "our DFT code", "known_error": "In our tests on eleven compounds of Cr to Ni, VASP's U, which acts on other orbitals than our DFT code's, gave the d states 1 to 9 points more of the valence edge, in one made the lowest empty state another band's, and moved the d states' centre up by up to 0.4 eV and the anion's p down by up to 0.6 in the five where those were compared, while another choice of orbitals often changes a share by 10 to 60% of itself."}, "notes": ["Our DFT code projects the states on free atoms' orbitals, made orthogonal by Löwdin's method, and our own script averages over energy, so counts and shares are approximate.", "A shell's centre is the mean energy of the middle 80% of its filled states, over all its element's atoms, and its marks are the means around their 10% and 90% points. Its count includes its share of the bonds, so a formally empty shell has one too.", "What a shell has below the lowest energy that is counted, as in the 2s bands of N, O and F, is left out, so its count can be short.", "Energies are from the valence-band top, and states are counted down to −12 eV. A shell may have gaps between its marks, so its centre is a mean and needn't be a level. Weight in a distant band can pull a mark far out, and the centre too.", "The U lowers the filled states of the shell that it acts on and raises the empty ones, so these figures depend on its size.", "The shares of the highest filled and the lowest empty state are means over any states that are degenerate with them. Those within 0.3 eV can differ, since a flatter band nearby can outweigh that state.", "The rest of the states lies in shells that aren't named, such as most elements' outer s, or in no orbital, as between the atoms. Most metals' empty p shells aren't projected on, so their neighbours' counts and shares take in part of that weight.", "The remaining notes are on the crystal's structure and ground state.", "In our tests on ten oxides and oxychlorides of divalent Cu, the gap in r²SCAN with a U missed measured ones by 0.4 eV on average, and was from 1.0 too narrow to 0.4 too wide.", "r²SCAN+U+rVV10 can choose the wrong magnetic order, or give one to a crystal that really has none."], "caution": "The crystal's structure or ground state is in some doubt; see the notes after the results.", "values": {"filled_shells": {"Cu 3d": {"electrons_per_atom": 9.2, "centre_eV": -2.99, "lower_mark_eV": -5.4, "upper_mark_eV": -1.0}, "H 1s": {"electrons_per_atom": 0.4, "centre_eV": -7.0, "lower_mark_eV": -7.7, "upper_mark_eV": -4.2}, "P 3p": {"electrons_per_atom": 1.0, "centre_eV": -5.39, "lower_mark_eV": -7.2, "upper_mark_eV": -1.9}, "O 2p": {"electrons_per_atom": 5.1, "centre_eV": -3.4, "lower_mark_eV": -7.2, "upper_mark_eV": -0.8}, "F 2p": {"electrons_per_atom": 5.5, "centre_eV": -5.23, "lower_mark_eV": -8.1, "upper_mark_eV": -2.8}}, "shares_within_0.3_eV_of_the_valence_band_top_percent": {"O 2p": 77, "Cu 3d": 20, "the rest": 2}, "shares_within_0.3_eV_of_the_conduction_band_bottom_percent": {"Cu 3d": 72, "O 2p": 21, "P 3p": 1, "the rest": 6}, "shares_of_the_highest_filled_state_percent": {"O 2p": 77, "Cu 3d": 20, "the rest": 2}, "shares_of_the_lowest_empty_state_percent": {"Cu 3d": 73, "O 2p": 20, "P 3p": 1, "the rest": 6}}, "structure": {"cell": {"a": 7.501, "b": 7.678, "c": 9.071, "beta": 113.14}, "sites": [["Cu", "4e", 0.1124, 0.1842, 0.0482], ["H", "4e", 0.3088, 0.7376, 0.0253], ["H", "4e", 0.4111, -0.0075, 0.1159], ["H", "4e", 0.4442, 0.1715, 0.0417], ["H", "4e", 0.4971, 0.7197, 0.1841], ["P", "4e", 0.0456, 0.5052, 0.816], ["O", "4e", 0.0749, 0.5211, 0.6593], ["O", "4e", 0.0807, 0.676, 0.9068], ["O", "4e", 0.1581, 0.1464, 0.4134], ["O", "4e", 0.3914, 0.1213, 0.1169], ["O", "4e", 0.4387, 0.713, 0.585], ["F", "4e", 0.177, 0.5319, 0.2353]], "relaxed_in": "r²SCAN+U+rVV10 (U = 3 eV on Cu)", "starting_structure": "a measured one from the Crystallography Open Database"}, "ground_state": {"method": "r²SCAN+U+rVV10", "program": "our DFT code", "energy_above_hull_meV_per_atom": 0, "magnetic_order": "antiferromagnetic"}, "notes_on_the_results": {"notes": ["The remaining notes are on the crystal's structure and ground state.", "The electrons with a U may settle in several states, and this is the lowest that a search found in this cell."]}, "run_times": {"this_property": ["Our DFT code, r²SCAN+U+rVV10 single point with density of states (48 atoms, 48 k-points, 448-point k-mesh for the density of states, spin-polarised): 12 min on 16 vCPUs (AMD EPYC)."]}}